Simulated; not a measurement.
{"property": "migration barrier, by several methods", "host": "YF3", "host_structure": "orthorhombic", "defect": "interstitial N", "charge": -3, "unpaired_electrons": 0, "definition": "The highest point of the lowest path that was found on which the guest can travel without end in at least one direction, counted from the defect's lowest form (a form is a relaxed local minimum), at a fixed charge and spin. As for diffusion in equilibrium, the path needn't pass through that form, though a guest that starts there has to get out of it first. The guest may take a host atom's site while that atom stays beside it (within 3.3 Å for the lowest form, unless the path has a lower one, and about 4.6 Å on the way, or 0.3 Å more in the larger cell). It leaves out the energy to form the defect, and any trapping at others. That path is r²SCAN's, for travel along [0 0 1]. A rough first look in r²SCAN tried the charges +3, +1, −1 and −3. This one was taken as the lowest of those over part of the gap. It needn't be the stable one at a given Fermi level.", "in_every_method": "The structures are r²SCAN's, in fixed supercells on the host's r²SCAN lattice, and the other methods' values are at those. A method shares the doubts of those that it builds on. There is no zero-point, thermal or spin–orbit term, and the two functionals have no added dispersion term. The values are for supercells with no spin polarisation, and a state with opposite moments on two parts of the defect can be lower. A charged cell has a uniform background, and no correction, which would nearly cancel in a barrier.", "check_against_measurements": "Only the two functionals were set against measurements of anything like this defect. The search can miss a lower form or path, which no later method would mend, and a measured barrier can include trapping or be along a harder direction.", "methods": [{"method": "r²SCAN", "program": "dft", "how": "Plane-wave PAW DFT, on the host's r²SCAN lattice, with the supercell fixed and all atoms free. Forms were relaxed from many starts and joined by climbing-image elastic bands, in r²SCAN at 420 eV, in 64 sites with one mean-value k-point. The search then went on from its low forms and hops in 256 sites with the Γ point. In all it took 224 relaxations and 164 bands in r²SCAN. r²SCAN's barrier is from single points on the deciding structures, at 520 eV with one mean-value k-point. Those runs were made earlier, and aren't among the times below.", "known_error": "It missed 10 loosely measured barriers of interstitials, most in nitrides, by 0.43 eV on average (at worst 1.15 too low).", "doubts": ["Some of these results are doubtful; see the notes after them."], "barrier_eV": 1.58, "notes_on_the_results": {"doubts": ["r²SCAN's barrier changed by +0.31 eV from the smaller supercell to the larger, so it may not be converged in the cell's size."]}}, {"method": "HSE06", "program": "dft", "how": "r²SCAN's value, plus the change from r²SCAN to HSE06 in self-consistent single points, in 64 sites at 520 eV with one mean-value k-point.", "known_error": "With its own structures it did about as well as r²SCAN on those.", "doubts": ["Some of these results are doubtful; see the notes after them."], "barrier_eV": 1.58, "notes_on_the_results": {"doubts": ["r²SCAN's value in the smaller cell, where this and the later corrections are taken, differs from the larger cell's by 0.31 eV."]}}, {"method": "RPA+ on r²SCAN's orbitals", "program": "dft", "how": "r²SCAN's value, plus the change from r²SCAN to exact exchange with random-phase correlation and a local short-range correction, evaluated once on r²SCAN's orbitals. That is for the whole cell of 64 sites at 500 eV, without the cores' correlation, at the one k-point (½, ½, 0).", "known_error": "It wasn't checked on this sort of defect, and was no nearer than r²SCAN to other guests' measured barriers. Another k-point moved its change by up to 0.24 eV in a test with a small gap, and by 0.03 or less in four others.", "barrier_eV": 1.61, "each_run_with_its_scf": ["7.2 minutes on 32 vCPUs, with 14 GiB", "8.5 minutes on 32 vCPUs, with 14 GiB"]}, {"method": "RPA+ on HSE06's orbitals", "program": "dft", "how": "HSE06's value, plus the change from HSE06 to exact exchange with random-phase correlation and a local short-range correction, evaluated once on HSE06's orbitals. That is for the whole cell of 64 sites at 500 eV, without the cores' correlation, at the one k-point (½, ½, 0).", "known_error": "It wasn't checked on this sort of defect, and was no nearer than r²SCAN to other guests' measured barriers. Other k-points moved its change by up to 0.05 eV in five hops in Si and Ge.", "barrier_eV": 1.63, "each_run_with_its_scf": ["8.5 minutes on 32 vCPUs, with 20 GiB", "9.6 minutes on 32 vCPUs, with 20 GiB"]}, {"method": "CCSD(T) embedded in RPA+", "program": "dft", "how": "The value in RPA+ on HSE06's orbitals, plus the change when coupled cluster with singles, doubles and perturbative triples replaces it for a region around the defect, in the same cell and at the same k-point. It keeps about 8 to 11 virtual natural orbitals for each occupied one, with an MP2 correction for more. The rest of the crystal stays in RPA+.", "known_error": "It wasn't checked on this sort of defect, and was no nearer than r²SCAN to other guests' measured barriers. A larger region or more virtual orbitals moved it by up to 0.03 eV in five simple closed-shell hops.", "why_null": "It wasn't run, since a region of whole shells, with all the nearest neighbours of the atoms that change, would have over about 48 occupied orbitals, the limit that was set for these machines' memory.", "barrier_eV": null}], "structures": {"about": "r²SCAN's places in the smaller cell, in Å, of the atoms near the change, at the minimum and then at the saddle, where like atoms are paired by nearness. The saddle needn't lie beside the minimum, so the arrows needn't show a single hop, and an atom's periodic image may be nearer to the guest than the place that is shown.", "unit_cell_ang": [[6.374, 0.0, 0.0], [0.0, 6.862, 0.0], [0.0, 0.0, 4.377]], "supercell_ang": [[6.374, 6.862, 0.0], [-6.374, 6.862, 0.0], [-6.374, 0.0, 8.754]], "atoms": ["N 0.00 0.00 0.00 → 0.34 0.71 1.34", "F -2.06 -1.92 -0.22 → -0.38 -0.74 -0.52", "F -0.98 1.09 2.57 → -1.55 1.05 3.06", "F -2.58 0.13 -0.98 → -2.64 -1.11 -0.91", "Y -4.28 -1.11 0.07 → -4.44 -1.16 0.17", "Y 0.31 2.17 -0.38 → 0.28 2.23 -0.15", "Y -2.87 2.34 2.31 → -2.99 2.35 2.14", "F -4.46 1.13 -0.70 → -4.22 1.06 -0.74", "Y -0.93 -0.88 -1.93 → -1.10 -1.06 -2.53", "Y -1.08 -1.04 1.65 → -1.03 -0.87 1.87", "Y 1.96 -1.02 0.09 → 1.76 -0.87 0.27", "F 0.30 -2.53 0.55 → 0.23 -2.58 0.67", "F -3.00 0.34 -3.22 → -2.99 0.25 -2.99", "Y 0.31 2.37 3.97 → 0.32 2.21 3.68", "F -3.26 -2.36 1.72 → -2.90 -2.30 1.44", "F -1.89 2.37 4.60 → -1.61 2.52 4.88", "F 1.30 -1.20 -2.09 → 1.24 -1.11 -2.18", "Y -2.88 2.27 -2.04 → -2.88 2.37 -2.10", "F -0.82 1.38 -2.18 → -0.94 1.19 -1.88", "F -3.08 0.19 1.50 → -3.08 0.20 1.37", "F -0.80 -3.27 -1.83 → -0.93 -3.16 -1.68", "F -2.95 -2.25 -2.78 → -3.01 -2.40 -2.96", "F -2.13 -1.07 3.85 → -2.13 -1.22 3.91", "F -0.98 3.60 2.52 → -1.05 3.53 2.43", "F 0.12 0.20 4.77 → 0.14 0.13 4.69", "F -4.19 -3.26 -0.69 → -4.22 -3.26 -0.73", "F 1.30 2.36 1.66 → 1.52 2.96 1.68", "F 1.05 -1.09 2.49 → 1.15 -1.38 2.62", "F -1.93 2.37 0.22 → -2.03 2.37 0.14", "F -1.92 -4.52 0.26 → -1.90 -4.53 0.22", "F -4.13 1.04 3.70 → -4.18 0.98 3.61", "F 2.35 1.11 -0.74 → 2.15 1.06 -0.79", "F -5.30 -1.08 -1.98 → -5.35 -1.05 -1.96", "F 3.31 0.23 1.46 → 3.32 0.29 1.47", "F 2.13 1.06 3.58 → 2.27 1.07 3.64", "F -3.02 0.23 5.85 → -2.99 0.25 5.79", "Y -2.80 -4.42 -2.06 → -2.83 -4.49 -2.07", "F -0.96 -3.27 2.54 → -0.94 -3.25 2.68"]}, "run_times": ["r²SCAN single point, in the DFT code, 2 runs (65 atoms): 8 s each on 16 vCPUs (AMD EPYC).", "HSE06 single point, in the DFT code, 2 runs (65 atoms): 31 s each on 16 vCPUs (AMD EPYC).", "RPA+ single point on r²SCAN's orbitals, in the DFT code, 2 runs (65 atoms): 432 to 511 s each on 32 vCPUs (AMD EPYC).", "RPA+ single point on HSE06's orbitals, in the DFT code, 2 runs (65 atoms): 510 to 576 s each on 32 vCPUs (AMD EPYC)."]}